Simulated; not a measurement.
{"formula": "Cu2TiTe3", "space_group": "C2/m", "property": "surface energy and work function", "of": {"face": "(1 0 0)", "termination": "Cu, with 2 Te at 0.78 Å beneath it as cut"}, "method": {"name": "r²SCAN on a slab", "program": "dft", "known_error": "In our r²SCAN tests, work functions were 0.2 eV too low on average and up to 0.7 (37 faces of 16 crystals), and five elements' mean surface energies within 21% of measurement; compounds' are untested."}, "notes": ["The surface stress is rough: in our test on one face of a metal, it went from 0.8 to 1.9 N/m with the mesh and the thickness.", "The cut breaks 7.0 Cu–Te (2.65 Å) and 3.5 Cu–Cu (2.65 Å) bonds per nm², for the two new faces together.", "The slab is bare and stoichiometric. A learned potential (PET-OMat) chose its cut and starting positions, from which r²SCAN relaxed it. A reconstruction may have been missed, and no other thickness was tried.", "The values leave out spin–orbit coupling.", "The remaining notes are on the crystal's structure and ground state.", "r²SCAN puts Cu's and Ag's filled d levels too high, so such a compound's gap is typically 0.6 to 1.1 eV too narrow, and can close."], "caution": "Some of these results are doubtful; see the notes after them.", "values": {"surface_energy_J_per_m2": 0.3, "work_function_eV": 4.51, "tensile_surface_stress_averaged_over_directions_N_per_m": -0.3, "outer_atoms_move_out_from_slab_middle_A": {"Cu": -0.43}}, "structure": {"cell": {"a": 19.987, "b": 4.003, "c": 7.179, "beta": 97.69}, "sites": [["Cu", "4i", 0.0456, 0, 0.1521], ["Cu", "4i", 0.2852, 0, 0.575], ["Ti", "4i", 0.3537, 0, 0.9393], ["Te", "4i", 0.0859, 0, 0.8317], ["Te", "4i", 0.2481, 0, 0.2117], ["Te", "4i", 0.4158, 0, 0.6369]], "relaxed_in": "r²SCAN", "starting_structure": "a measured one from the Crystallography Open Database", "slab": {"atoms": 24, "thickness_A": 19.8, "surface_cell": {"a": 4.0, "b": 7.18, "gamma": 90.0}}}, "ground_state": {"method": "r²SCAN", "program": "dft", "energy_above_hull_meV_per_atom": 0, "magnetic_order": "none"}, "notes_on_the_results": {"notes": ["The atoms of so soft a crystal can stay where the learned potential left them, with forces under the limit, so the outer atoms' moves are unsure.", "The remaining notes are on the crystal's structure and ground state.", "Spin–orbit coupling takes the ground state's density of states at the Fermi level from 0.03 to 0.06 per eV per atom."]}, "run_times": {"this_property": ["The learned potential PET-OMat, first guess at the structure, which DFT may not use (12 atoms): 10 s on 4 vCPUs (AMD EPYC).", "The learned potential PET-OMat, screening and relaxations of candidate slabs, 3 runs (at most 112 atoms): from 45 s (1 face) to 4.8 min (14 faces) on 16 vCPUs (AMD EPYC), summing to 6.5 min.", "r²SCAN relaxation in a fixed cell, 3 runs (cell with vacuum, 6 steps): from 48 s (24 atoms, 54 k-points) to 2.6 min (72 atoms, 12 k-points) on 16 vCPUs (AMD EPYC), summing to 4.3 min.", "r²SCAN single point, 6 runs: from 45 s (24 atoms, 112 k-points, cell with vacuum) to 2.1 min (72 atoms, 24 k-points, cell with vacuum) on 16 vCPUs (AMD EPYC), summing to 7.1 min.", "r²SCAN single point with band energies, 2 runs (cell with vacuum): 72 s (24 atoms, 70 k-points, bands at 24 k-points) and 3.1 min (72 atoms, 24 k-points, bands at 11 k-points) on 16 vCPUs (AMD EPYC).", "Together these used 5.9 vCPU-hours.", "These runs were for 3 cuts of its faces together."]}}